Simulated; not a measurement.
{"formula": "CuAg4Au4", "space_group": "I4/mmm", "property": "electric field gradients and quadrupole couplings", "method": {"name": "r²SCAN", "program": "dft", "known_error": "These runs use's own PAW data, which differ from the ground state's."}, "notes": ["The gradients are for atoms at rest. Vzz is the tensor's principal value of largest size. A coupling is the size of eQVzz/h, for the isotope's tabulated quadrupole moment Q (Stone, IAEA, INDC(NDS)-0833, 2021).", "Spin–orbit coupling is left out, which can move the gradients at and beside Au. In our tests it moved some heavy elements' by next to nothing, and Bi's in Bi₂Se₃ by over half."], "caution": "Some of these results are doubtful; see the notes after them.", "structure": {"cell": {"a": 8.65, "c": 4.039}, "sites": [["Cu", "2a", 0, 0, 0], ["Ag", "8i", 0.3309, 0, 0], ["Au", "8h", 0.3372, 0.3372, 0]], "relaxed_in": "r²SCAN", "starting_structure": "a calculated one from the Alexandria database"}, "values": {"sites": {"Cu": {"Vzz_1e21_V_per_m2": -1.02, "asymmetry": 0.0, "isotope": "63Cu", "quadrupole_coupling_size_MHz": 5.43, "highest_NQR_line_MHz": 2.71}, "Ag": {"Vzz_1e21_V_per_m2": 2.08, "asymmetry": 0.27}, "Au": {"Vzz_1e21_V_per_m2": 3.91, "asymmetry": 0.07, "Vzz_axis": "along c", "isotope": "197Au", "quadrupole_coupling_size_MHz": 51.7, "highest_NQR_line_MHz": 25.9}}}, "ground_state": {"method": "r²SCAN", "program": "dft", "energy_above_hull_meV_per_atom": 30, "magnetic_order": "none"}, "notes_on_the_results": {"notes": ["At Au, a coarser mesh of k-points changes the gradient by 5%.", "By Löwdin's projections in the DFT code, Au's d orbitals hold 9.79 electrons, and dxy + dx²−y² − (dxz + dyz)/2 − dz² is −0.01, with z along the axis of Vzz. These counts move charge from anions to cations, so they compare only between sites with like neighbours, and to about 0.03 electron. A positive imbalance makes Vzz more positive, but uneven p orbitals, which aren't counted, often outweigh it.", "The gradient at Au is less sure than the known error says. Those of linear gold(I) were 11 to 38% too small, and those of square-planar gold(III) up to 1.9 mm/s off, most of all where the measured one is near zero.", "At Cu and Ag, a coarser mesh of k-points may change the gradient by up to a quarter, or by 0.04 × 10²¹ V/m² where it is small."]}, "run_times": {"this_property": ["r²SCAN single point with electric field gradients (9 atoms, 2,560 k-points): 2.3 min on 4 vCPUs (Intel Xeon).", "r²SCAN single point with electric field gradients on a coarser k-mesh as a check (9 atoms, 1,296 k-points): 49 s on 4 vCPUs (Intel Xeon).", "r²SCAN single point (9 atoms, 648 k-points): 30 s on 4 vCPUs (AMD EPYC).", "Together these used 14 vCPU-minutes."]}}